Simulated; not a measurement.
{"formula": "SiP2O7", "space_group": "Pa-3", "property": "the optical frequencies, with the atoms that move in each", "method": {"name": "lattice dynamics at Γ, starting from the crystal as relaxed in SCAN", "program": "VASP 6.6.1", "run_in": "SCAN", "as_run": ["VASP calculated the vibrations at Γ from displacements in SCAN, for the relaxed crystal."], "in_general": "The harmonic frequencies at the zone centre of the primitive cell are calculated in the ground state's own method and magnetic order, for a metal or an insulator. They leave out the longitudinal shift, anharmonicity and the rest of the zone, so they can't show that a crystal is stable. Against 15 or more crystals' measurements, r²SCAN's and HSE06's highest frequency was typically 2 or 3% off, more if soft. Our DFT code gives the force constants, or VASP the forces on displaced atoms, from which our own scripts take them. The scripts impose the crystal's symmetry and the acoustic sum rule, and find the modes.", "caveats": ["This is the small average cell, with straight P–O–P links. The real cubic crystal has a cell 27 times as large, in which most are bent."]}, "notes": ["VASP calculated the vibrations at Γ from displacements in SCAN, for the relaxed crystal."], "structure": {"cell": {"a": 7.642}, "sites": [["Si", "4a", 0, 0, 0], ["P", "8c", 0.3803, 0.3803, 0.3803], ["O", "4b", 0.5, 0.5, 0.5], ["O", "24d", 0.0612, 0.694, 0.396]], "relaxed_in": "SCAN", "starting_structure": "a calculated one from the Materials Project"}, "values": {"lowest_optical_vibration_at_Γ_in_cm⁻¹": 96, "highest_vibration_at_Γ_without_the_longitudinal_shift_in_cm⁻¹": 1366}, "notes_on_the_results": {"notes": ["Optical vibrations at Γ in cm⁻¹, each with the element that has the largest share of its kinetic energy: 96 (×2, 84% O), 98 (×3, 99% O), 110 (76% O), 115 (×3, 85% O), 140 (×3, 92% O), 183 (68% O), 208 (×3, 71% O), 232 (×3, 94% O), 241 (×2, 85% O), 251 (91% O), 253 (×2, 64% O), 269 (×3, 80% O), 273 (×3, 89% O), 329 (×3, 59% O), 371 (×3, 83% O), 376 (×3, 50% O), 386 (×3, 91% O), 388 (97% O), 403 (×2, 62% O), 403 (×2, 92% O), 409 (×3, 88% O), 434 (×3, 86% O), 439 (×2, 90% O), 440 (49% O), 442 (×3, 81% O), 442 (×3, 54% O), 449 (×3, 67% O), 553 (×2, 59% O), 572 (×3, 69% O), 584 (×3, 51% O), 615 (52% Si), 635 (×3, 50% Si), 658 (×3, 42% Si), 671 (×2, 41% Si), 691 (×3, 40% O), 705 (79% P), 725 (×3, 71% P), 1044 (82% O), 1047 (×3, 80% O), 1148 (×2, 64% O), 1152 (×3, 63% O), 1197 (×3, 88% O), 1201 (×3, 95% O), 1207 (×3, 66% O), 1208 (96% O), 1212 (×2, 65% O), 1226 (×3, 67% O), 1262 (91% O), 1366 (×3, 70% O). In a polar crystal these are the transverse frequencies.", "Each element's frequency in cm⁻¹, if one of its atoms moved in every primitive cell, all in step, with the other atoms held, as a root mean square over sites and directions: Si 535, P 771 and O 684. The root mean square of all the frequencies at Γ, with the three acoustic ones as zero, is 689 cm⁻¹."]}, "run_times": {"this_calculation": ["VASP, SCAN forces in one displaced cell for Γ phonons, 12 runs (40 atoms, 3×3×3 k-mesh): 4.1 to 8.0 min each on 16 vCPUs, summing to 73 min."]}}